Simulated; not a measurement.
{"formula": "Ba6S5", "space_group": "C2/m", "property": "magnetic moments under pressure", "method": {"name": "r²SCAN+rVV10, from cells of slightly less and more volume with the shape and atoms relaxed, at 0 K", "program": "dft", "known_error": "In our tests of r²SCAN on three strongly magnetic metals, the net moment's fall with pressure was within 12% of the measured one in two of them, but three times too small in YFe₂, and in 29 crystals whose d ln m/d ln V was 1 or more, another meta-GGA found no magnetic order in half, and typically differed by a factor of two in the rest."}, "caution": "The crystal's structure or ground state is in some doubt; see the notes after the results.", "values": {"log_moment_slope_with_log_volume": -1.01, "hydrostatic_bulk_modulus_GPa": 36.1}, "structure": {"cell": {"a": 7.805, "b": 13.518, "c": 7.802, "beta": 109.51}, "sites": [["Ba", "4i", 0.2431, 0, 0.756], ["Ba", "8j", 0.244, 0.1712, 0.2459], ["S", "2a", 0, 0, 0], ["S", "4g", 0, 0.334, 0], ["S", "4h", 0, 0.1666, 0.5]], "relaxed_in": "r²SCAN+rVV10", "starting_structure": "a calculated one from the Alexandria database"}, "ground_state": {"method": "r²SCAN+rVV10", "program": "dft", "energy_above_hull_meV_per_atom": 29, "magnetic_order": "ferromagnetic", "kind_of_order_is_decided_in_this_method": false}, "notes_on_the_results": {"notes": ["With 2% less and more volume (steps of 0.02 in ln V), and the shape and atoms relaxed, in the same magnetic order, the pressure changes by +0.75 and −0.69 GPa, which is a bulk modulus of 36.1 GPa. Each 1% of volume changes a by 0.34%, b by 0.34% and c by 0.33%, and the angles too.", "The integral of the spin density's size, which is 0.08 μB per atom, changes by +1.96% when squeezed and by −2.08% when stretched, so d ln m/d ln V is −1.01. The net moment changes by +0.020 and −0.021 μB per formula unit.", "The remaining notes are on the crystal's structure and ground state.", "The magnetic order is undecided, since a rougher run with opposed spins, which are slight within the atomic spheres, ended near or below parallel spins and wasn't followed up. DFT often gives a metal weak moments that the real one lacks, so this one's may not be real."]}, "run_times": {"this_property": ["r²SCAN+rVV10 relaxation in a fixed cell, 7 runs (11 atoms, 294 k-points, spin-polarised): from 27 s (2 steps) to 77 s (3 steps) on 16 vCPUs (AMD EPYC), summing to 5.8 min."]}}